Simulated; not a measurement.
{"formula": "Ag2CdGaF8", "space_group": "P2/m", "property": "electric field gradients and quadrupole couplings", "method": {"name": "r²SCAN", "program": "dft", "known_error": "In our tests on 74 crystals, none a known magnet or with a U, 83 quadrupole couplings lay typically 10% from the measured ones, but small ones can be far off, and in four salts with nearly degenerate d orbitals Fe's Mössbauer splittings were mostly 1.6 to 3 times too large."}, "notes": ["The gradients are for atoms at rest. Vzz is the tensor's principal value of largest size. A coupling is the size of eQVzz/h, for the isotope's tabulated quadrupole moment Q (Stone, IAEA, INDC(NDS)-0833, 2021). A site's number counts its element's sites in the structure's order.", "The gradients are those of the magnetic state, whose order, uneven filling of the orbitals or slight distortion can give a site a gradient or an asymmetry that the structure's symmetry forbids. Where it makes a site's atoms differ, the largest is given. An NQR line leaves out the hyperfine field of that order, which would split it.", "The remaining notes are on the crystal's structure and ground state.", "r²SCAN can choose the wrong magnetic order, or give one to a crystal that really has none."], "caution": "Some of these results are doubtful; see the notes after them.", "values": {"sites": {"Ag": {"Vzz_1e21_V_per_m2": -10.7, "asymmetry": 0.24}, "Cd": {"Vzz_1e21_V_per_m2": 11.2, "asymmetry": 0.27}, "Ga": {"Vzz_1e21_V_per_m2": -2.3, "asymmetry": 0.37, "Vzz_axis": "along b", "isotope": "69Ga", "quadrupole_coupling_size_MHz": 9.49, "highest_NQR_line_MHz": 4.85}, "F1": {"Vzz_1e21_V_per_m2": -9.01, "asymmetry": 0.6}, "F2": {"Vzz_1e21_V_per_m2": 10.3, "asymmetry": 0.76}, "F3": {"Vzz_1e21_V_per_m2": 8.25, "asymmetry": 0.87}}}, "structure": {"cell": {"a": 5.026, "b": 6.653, "c": 5.163, "beta": 94.14}, "sites": [["Ag", "2i", 0, 0.2639, 0], ["Cd", "1g", 0.5, 0, 0.5], ["Ga", "1h", 0.5, 0.5, 0.5], ["F", "2m", 0.1506, 0, 0.2238], ["F", "2n", 0.185, 0.5, 0.2705], ["F", "4o", 0.3619, 0.2877, 0.6969]], "relaxed_in": "r²SCAN", "starting_structure": "a calculated one from the Alexandria database"}, "ground_state": {"method": "r²SCAN", "program": "dft", "energy_above_hull_meV_per_atom": 41, "magnetic_order": "ferromagnetic", "kind_of_order_is_decided_in_this_method": false}, "notes_on_the_results": {"notes": ["By Löwdin's projections, Ga's p orbital along the axis of Vzz holds 0.39 electrons, and the two across it 0.36 each on average. These counts move charge from anions to cations, so they compare only between sites with like neighbours, and to about 0.03 electron. In our tests an imbalance of under 0.2 electron followed the gradient poorly.", "Where the asymmetry is near 1, Vzz's sign and axis say little.", "The remaining notes are on the crystal's structure and ground state.", "The magnetic order is undecided, since the lowest states are too close to rank with confidence.", "The gap depends on the order: in r²SCAN and on the same k-points, another state, with opposed spins and no net moment, has a gap that is 0.08 eV wider.", "Without a U, the gap in r²SCAN of a compound with moments on an open d shell can be several times too narrow."]}, "run_times": {"this_property": ["r²SCAN single point with electric field gradients (12 atoms, 240 k-points, spin-polarised): 27 s on 16 vCPUs (Intel Xeon).", "r²SCAN single point (12 atoms, 240 k-points, spin-polarised): 24 s on 16 vCPUs (Intel Xeon).", "Together these used 14 vCPU-minutes."]}}